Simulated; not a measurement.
{"series": "A metal's adatom takes a ligand from the terrace and desorbs (the metal and its face: Al on RuAl(110); the element that it takes: F; its other ligands, which are O atoms: 0; the atoms of that element on the cell's terrace: 9)", "what_changes": "the atoms of that element that it already has", "about": "These values are gathered from the members' own records, and the series may have further members that aren't given here. A pair of members is compared in the methods that have both. The methods disagree on it if two put it in opposite orders, each by more than any stated margin, and it's otherwise too close to tell if one is within that margin. Signs are counted likewise. A percentage is null where the mean size is within the margin. Agreement between methods doesn't show that they're right.", "quantities": [{"quantity": "the reaction energy of the ligand's uptake, to the lowest adsorbed product found, in eV", "methods_and_checks": ["Plane-wave PAW DFT on slabs in the DFT code, with no zero-point terms. A learned potential proposed the structures, r²SCAN+rVV10 converged them, and any other method is a single point on those. This sort of step hasn't been checked against measurements. In a related check of 14 measured bonds of H, O, Cl and I atoms to metals, r²SCAN+rVV10 overbound by a mean 12% (28% in the four with a halogen), where RPBE erred by 5%. RPBE has no dispersion term, so can put a state that dispersion binds, as it does a large adsorbed molecule, far too high. The methods' agreement is therefore also counted without it."], "members": [{"member": "1", "note": "Its own record lists a doubt.", "r²SCAN+rVV10": -0.64, "rev-vdW-DF2": -0.58, "RPBE": -0.76}, {"member": "2", "note": "Its own record lists a doubt.", "r²SCAN+rVV10": -0.91, "rev-vdW-DF2": -1.05, "RPBE": -1.34}], "agreement": {"margin": 0.03, "all methods but RPBE": {"on_each_member's_sign": {"agree": 2, "disagree": 0}, "on_each_pair's_order": {"agree": 1, "disagree": 0}}, "all methods": {"on_each_member's_sign": {"agree": 2, "disagree": 0}, "on_each_pair's_order": {"agree": 1, "disagree": 0}}, "rev-vdW-DF2 against r²SCAN+rVV10": {"on_each_member's_sign": {"agree": 2, "disagree": 0}, "on_each_pair's_order": {"agree": 1, "disagree": 0}, "mean_difference": -0.04, "mean_absolute_difference_as_percent_of_the_mean_size": 12.9, "mean_absolute_difference_in_changes_between_members_as_percent_of_their_mean_size": 74.1}, "RPBE against r²SCAN+rVV10": {"on_each_member's_sign": {"agree": 2, "disagree": 0}, "on_each_pair's_order": {"agree": 1, "disagree": 0}, "mean_difference": -0.275, "mean_absolute_difference_as_percent_of_the_mean_size": 35.5, "mean_absolute_difference_in_changes_between_members_as_percent_of_their_mean_size": 114.8}}}, {"quantity": "the desorption energy of the lowest adsorbed product found, in eV", "methods_and_checks": ["Plane-wave PAW DFT on slabs in the DFT code, with no zero-point terms. A learned potential proposed the structures, r²SCAN+rVV10 converged them, and any other method is a single point on those. This sort of step hasn't been checked against measurements. In a related check of 14 measured bonds of H, O, Cl and I atoms to metals, r²SCAN+rVV10 overbound by a mean 12% (28% in the four with a halogen), where RPBE erred by 5%. RPBE has no dispersion term, so can put a state that dispersion binds, as it does a large adsorbed molecule, far too high. The methods' agreement is therefore also counted without it."], "members": [{"member": "1", "note": "Its own record lists a doubt.", "r²SCAN+rVV10": 3.37, "rev-vdW-DF2": 2.95, "RPBE": 2.44}, {"member": "2", "note": "Its own record lists a doubt.", "r²SCAN+rVV10": 2.11, "rev-vdW-DF2": 1.89, "RPBE": 1.14}], "agreement": {"margin": 0.03, "all methods but RPBE": {"on_each_member's_sign": {"agree": 2, "disagree": 0}, "on_each_pair's_order": {"agree": 1, "disagree": 0}}, "all methods": {"on_each_member's_sign": {"agree": 2, "disagree": 0}, "on_each_pair's_order": {"agree": 1, "disagree": 0}}, "rev-vdW-DF2 against r²SCAN+rVV10": {"on_each_member's_sign": {"agree": 2, "disagree": 0}, "on_each_pair's_order": {"agree": 1, "disagree": 0}, "mean_difference": -0.32, "mean_absolute_difference_as_percent_of_the_mean_size": 11.7, "mean_absolute_difference_in_changes_between_members_as_percent_of_their_mean_size": 15.9}, "RPBE against r²SCAN+rVV10": {"on_each_member's_sign": {"agree": 2, "disagree": 0}, "on_each_pair's_order": {"agree": 1, "disagree": 0}, "mean_difference": -0.95, "mean_absolute_difference_as_percent_of_the_mean_size": 34.7, "mean_absolute_difference_in_changes_between_members_as_percent_of_their_mean_size": 3.2}}}, {"quantity": "the reaction energy, to the product in the gas, in eV", "methods_and_checks": ["Plane-wave PAW DFT on slabs in the DFT code, with no zero-point terms. A learned potential proposed the structures, r²SCAN+rVV10 converged them, and any other method is a single point on those. This sort of step hasn't been checked against measurements. In a related check of 14 measured bonds of H, O, Cl and I atoms to metals, r²SCAN+rVV10 overbound by a mean 12% (28% in the four with a halogen), where RPBE erred by 5%. RPBE has no dispersion term, so can put a state that dispersion binds, as it does a large adsorbed molecule, far too high. The methods' agreement is therefore also counted without it."], "members": [{"member": "1", "note": "Its own record lists a doubt.", "r²SCAN+rVV10": 2.72, "rev-vdW-DF2": 2.37, "RPBE": 1.68}, {"member": "2", "note": "Its own record lists a doubt.", "r²SCAN+rVV10": 1.2, "rev-vdW-DF2": 0.84, "RPBE": -0.2}], "agreement": {"margin": 0.03, "all methods but RPBE": {"on_each_member's_sign": {"agree": 2, "disagree": 0}, "on_each_pair's_order": {"agree": 1, "disagree": 0}}, "all methods": {"on_each_member's_sign": {"agree": 1, "disagree": 1}, "on_each_pair's_order": {"agree": 1, "disagree": 0}}, "rev-vdW-DF2 against r²SCAN+rVV10": {"on_each_member's_sign": {"agree": 2, "disagree": 0}, "on_each_pair's_order": {"agree": 1, "disagree": 0}, "mean_difference": -0.355, "mean_absolute_difference_as_percent_of_the_mean_size": 18.1, "mean_absolute_difference_in_changes_between_members_as_percent_of_their_mean_size": 0.7}, "RPBE against r²SCAN+rVV10": {"on_each_member's_sign": {"agree": 1, "disagree": 1}, "on_each_pair's_order": {"agree": 1, "disagree": 0}, "mean_difference": -1.22, "mean_absolute_difference_as_percent_of_the_mean_size": 62.2, "mean_absolute_difference_in_changes_between_members_as_percent_of_their_mean_size": 23.7}}}]}